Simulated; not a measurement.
{"formula": "La5Cu2Sn", "space_group": "I4/mcm", "property": "a calculation that gave no result", "of": {"calculation": "magnetocrystalline anisotropy", "settings": {"functional": "r2SCAN", "self-consistent": false}}, "method": {"name": "magnetocrystalline anisotropy, for the crystal as relaxed in r²SCAN", "program": "dft"}, "caution": "The crystal's structure or ground state is in some doubt; see the notes after the results.", "structure": {"cell": {"a": 8.35, "c": 13.579}, "sites": [["La", "4c", 0, 0, 0], ["La", "16l", 0.1577, 0.6577, 0.1424], ["Cu", "8h", 0.3748, 0.8748, 0], ["Sn", "4a", 0, 0, 0.25]], "relaxed_in": "r²SCAN", "starting_structure": "a calculated one from the Alexandria database"}, "ground_state": {"method": "r²SCAN", "program": "dft", "energy_above_hull_meV_per_atom": 22, "magnetic_order": "ferromagnetic"}, "notes_on_the_results": {"notes": ["The anisotropy is not settled, since the spins' response to spin–orbit coupling could not be solved.", "The remaining notes are on the crystal's structure and ground state.", "DFT often gives a metal weak moments that the real one lacks, so this one's may not be real."]}, "run_times": {"this_calculation": ["r²SCAN single point with force-theorem magnetic anisotropy, stopped by an error (16 atoms, 5×5×5 k-mesh, spin-polarised): 56 s on 16 vCPUs (AMD EPYC)."]}}